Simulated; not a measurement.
{"formula": "SrPoS3", "space_group": "Pna2_1", "property": "orbital make-up of the electronic states", "method": {"name": "r²SCAN+rVV10, with Löwdin's projections of the states", "program": "our DFT code", "known_error": "In our tests on 61 crystals, our DFT code and VASP agreed within 0.05 eV on a centre and 1 point on a share nine times in ten, but another choice of orbitals often changes a share by 10 to 60% of itself, and typically moves a centre by 0.1 eV, or by 0.3 for an early metal's d and 0.7 for a metal's p."}, "notes": ["Our DFT code projects the states on free atoms' orbitals, made orthogonal by Löwdin's method, and our own script averages over energy, so counts and shares are approximate.", "A shell's centre is the mean energy of the middle 80% of its filled states, over all its element's atoms, and its marks are the means around their 10% and 90% points. Its count includes its share of the bonds, so a formally empty shell has one too.", "Energies are from the valence-band top, and states are counted down to −17 eV. A shell may have gaps between its marks, so its centre is a mean and needn't be a level. Weight in a distant band can pull a mark far out, and the centre too.", "The shares of the highest filled and the lowest empty state are means over any states that are degenerate with them. Those within 0.3 eV can differ, since a flatter band nearby can outweigh that state.", "The rest of the states lies in shells that aren't named, such as most elements' outer s, or in no orbital, as between the atoms. Most metals' empty p shells aren't projected on, so their neighbours' counts and shares take in part of that weight.", "The empty d shell of Sr is projected on for the shares, and not for the counts.", "The d shell of Sr is wide enough to take in part of the neighbours' states, so its weight in the filled states can be too high.", "These states are calculated without spin–orbit coupling, which would split Po 6p, and could mix or swap the make-up of the band edges.", "The remaining notes are on the crystal's structure and ground state.", "Nearly all the compounds of Po from which the hull is built are copies of like elements' compounds, so a missing competing phase is likelier than usual.", "The ground state's two gaps alone don't show whether spin–orbit coupling has inverted the bands.", "Without spin–orbit coupling, the gap in r²SCAN+rVV10 of a compound of Pb, Bi or Po can be far wider than the real one, as it is in PbTe and Bi₂Te₃.", "With spin–orbit coupling a gap in r²SCAN+rVV10 is usually too narrow, unless the bands are inverted, so it needn't be nearer the real one than the gap without."], "structure": {"cell": {"a": 7.6, "b": 6.948, "c": 10.098}, "sites": [["Sr", "4a", 0.0948, 0.0365, 0], ["Po", "4a", 0.0246, 0.5221, 0.2286], ["S", "4a", 0.0485, 0.3599, 0.4957], ["S", "4a", 0.1807, 0.8216, 0.3084], ["S", "4a", 0.1983, 0.827, 0.6818]], "relaxed_in": "r²SCAN+rVV10", "starting_structure": "a guess, made by putting other elements into another crystal's structure, with its cell estimated from like compounds, by learned potentials and a fit to DFT's volumes"}, "values": {"filled_shells": {"Po 6p": {"electrons_per_atom": 2.9, "centre_eV": null, "lower_mark_eV": null, "upper_mark_eV": -2.8}, "S 3p": {"electrons_per_atom": 4.9, "centre_eV": -2.02, "lower_mark_eV": -4.6, "upper_mark_eV": -0.8}}, "shares_within_0.3_eV_of_the_valence_band_top_percent": {"S 3p": 73, "Po 6p": 8, "Sr 4d": 3, "the rest": 15}, "shares_within_0.3_eV_of_the_conduction_band_bottom_percent": {"Po 6p": 49, "S 3p": 32, "Sr 4d": 4, "the rest": 15}, "shares_of_the_highest_filled_state_percent": {"S 3p": 73, "Po 6p": 7, "Sr 4d": 3, "the rest": 17}, "shares_of_the_lowest_empty_state_percent": {"Po 6p": 52, "S 3p": 31, "Sr 4d": 3, "the rest": 14}}, "ground_state": {"method": "r²SCAN+rVV10", "program": "our DFT code", "energy_above_hull_meV_per_atom": 0, "magnetic_order": "none"}, "notes_on_the_results": {"notes": ["Part of Po 6p lies far down, among the s bands, which pull its lower mark down to −12.1 eV, and can pull its centre too, which comes out at −5.32 eV, so neither is given as a value."]}, "run_times": {"this_property": ["Our DFT code, r²SCAN+rVV10 single point with density of states, 2 runs (20 atoms, 48 k-points, 384-point k-mesh for the density of states): 85 s to 2.2 min each on 16 vCPUs.", "Of these, the runs added for the analysis of the shells (methods run: r²SCAN+rVV10) used 35 vCPU-minutes.", "Of these, the runs added for the analysis of the band edges (methods run: r²SCAN+rVV10) used 23 vCPU-minutes.", "A calculation may also rest on runs that weren't added for it."]}}